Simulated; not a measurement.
{"formula": "NbCoGe", "space_group": "F-43m", "property": "relaxed structure and formation energy", "method": {"name": "r²SCAN", "program": "dft", "known_error": "On alloys and other crystals with few anions or none in our tests, it missed measured formation enthalpies by 0.05 eV per atom and volumes by 1.5% on average. Its competing phases and elements may have used any of our builds. Put on one zero, their energies agreed within 0.13 meV per atom in nine of ten, but about one magnetic run in fifty ended in another state."}, "notes": ["A learned potential took the relaxation's first steps, and DFT finished it. No distortion of lower symmetry was looked for, except any that an order of spins or orbitals brings, so the crystal may be unstable against one.", "The hull is built from a list of measured and predicted phases of these elements, in the same method. Most of those were relaxed by a learned potential and then loosely by DFT, which in a few left the potential's cell as it was.", "In our tests the cohesive energies of 22 transition metals missed by 0.4 eV per atom on average, and a compound carries its elements' errors in proportion.", "The formation energy is relative to bcc Nb, ferromagnetic fcc Co (lower in r²SCAN than its usual form) and diamond Ge.", "r²SCAN puts the magnetic metals Cr, Fe and Co too low in energy beside many of their compounds, so one that has been made can seem unstable, most of all where that element is among its competing phases. In our tests, the formation energies of CoSb, Co₂P, Zr₂Co, HfCo₂, FeGe, FeSi and Cr₃Si lay about 0.1 to 0.2 eV per atom above measured ones, but those of Pt's alloys with Cr or Fe (CrPt₃, FePt, FePt₃ and Fe₃Pt) lay about as far below.", "In an intermetallic compound, boride, carbide or silicide of a transition metal, the gap in r²SCAN can be too wide as well as too narrow."], "values": {"formation_energy_eV_per_atom": -0.512, "energy_above_hull_meV_per_atom": 0, "cohesive_energy_eV_per_atom": 5.52, "band_gap_eV": 1.34, "gap_is_direct": false, "least_direct_gap_eV": 1.73, "density_g_per_cm3": 8.18, "volume_Å3_per_atom": 15.19, "magnetic_order": "none", "dimensions_of_bonding": 3, "is_polar": false, "nearest_neighbours_Å": {"Co–Ge": 2.46, "Nb–Co": 2.46}, "neighbours": {"Nb": "4 Co at 2.46 Å and 6 Ge at 2.84 Å", "Co": "4 Ge at 2.46 Å and 4 Nb at 2.46 Å", "Ge": "4 Co at 2.46 Å and 6 Nb at 2.84 Å"}, "lowest_mixture_of_other_formulas": [{"formula": "Nb6Co16Ge7", "space_group": "Fm-3m", "share_of_atoms": 0.46, "formation_energy_eV_per_atom": -0.213, "structure_is_from": "the Materials Project"}, {"formula": "Nb5Ge3", "space_group": "I4/mcm", "share_of_atoms": 0.381, "formation_energy_eV_per_atom": -0.555, "structure_is_from": "Alexandria"}, {"formula": "CoGe", "space_group": "Pnma", "share_of_atoms": 0.159, "formation_energy_eV_per_atom": -0.104, "structure_is_by_analogy": true}], "energy_above_that_mixture_meV_per_atom": -185}, "structure": {"cell": {"a": 5.67}, "sites": [["Nb", "4a", 0, 0, 0], ["Co", "4c", 0.25, 0.25, 0.25], ["Ge", "4b", 0.5, 0.5, 0.5]], "relaxed_in": "r²SCAN", "before_relaxation": {"source": "a calculated one from the Alexandria database", "space_group": "F-43m", "cell": {"a": 5.717}, "sites": [["Nb", "4a", 0, 0, 0], ["Co", "4c", 0.25, 0.25, 0.25], ["Ge", "4b", 0.5, 0.5, 0.5]]}}, "notes_on_the_results": {"notes": ["Learned potentials relaxed some other structures of this formula and put them higher, and DFT didn't calculate them. The nearest are in space groups Pnma and P-62m, and are estimated to lie about 75 and 150 meV per atom higher.", "The relaxed crystal is itself among the listed phases, one built by analogy with a form of NbCoSn.", "No moments survive from a start with parallel spins.", "The band gap is indirect, from L to X. The least direct gap lies at a point near k = (1, 0.2, 0). Here k is in the reciprocal axes of the conventional cell."]}, "run_times": {"relaxation_and_ground_state": ["The learned potential PET-OMat, first guess at the structure, which DFT may not use (3 atoms): 15 s on 4 vCPUs (Intel Xeon).", "r²SCAN single point, 2 runs (3 atoms): 4 s (9×9×9 k-mesh) and 7 s (6×6×6 k-mesh, spin-polarised) on 4 vCPUs (AMD EPYC).", "r²SCAN relaxation (3 atoms, 6×6×6 k-mesh, 5 steps): 7 s on 4 vCPUs (AMD EPYC).", "r²SCAN single point with band energies, 3 runs (3 atoms, 6×6×6 k-mesh): from 4 s (bands at 7 k-points) to 7 s (bands at 53 k-points) on 4 vCPUs (AMD EPYC), summing to 16 s.", "Together these used 3.3 vCPU-minutes."]}}